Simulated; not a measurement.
{"formula": "Cu2O", "space_group": "Pn-3m", "property": "point defect", "of": {"defect": "Mn on Cu's site"}, "method": {"name": "HSE06 supercell at one k-point, with the atoms relaxed from where r²SCAN left them after a search in PBEsol, and corrected for its size, with r²SCAN's changes of energy in a larger supercell of 120 atoms", "program": "VASP 6.6.1, with our DFT code for the band gap and the permittivities, and pydefect 0.10.1 for the correction", "known_error": "Twelve levels of V to Ni in five semiconductors, none an oxide or halide, lay 0.2 eV too near the valence band on average and up to 0.75; those tests had no larger supercell and no relaxation in the hybrid."}, "notes": ["Only the nearest neighbours are listed, so longer bonds may be left out.", "The remaining notes are on the crystal's structure and ground state.", "r²SCAN binds monovalent Cu in oxides too weakly against divalent Cu and the metal, by about 0.1 eV for each Cu atom in our test against measurement. So it makes Cu₂O unstable against CuO and Cu, though the real one is stable.", "r²SCAN puts Cu's and Ag's filled d levels too high, so such a compound's gap is typically 0.8 to 1.5 eV too narrow, and can close."], "caution": "Some of these results are doubtful; see the notes after them.", "structure": {"origin_choice": 2, "cell": {"a": 4.246}, "sites": [["Cu", "4b", 0, 0, 0], ["O", "2a", 0.25, 0.25, 0.25]], "relaxed_in": "r²SCAN", "starting_structure": "a measured one from the Crystallography Open Database"}, "values": {"host_band_gap_eV": 2.03, "stable_charges": [1, 0], "further_charges_may_be_stable": true, "transition_levels": [{"charges": "+1/0", "above_valence_band_eV": 1.37, "below_conduction_band_eV": 0.66}], "capture_of_a_carrier": {"charge_before": 0, "captures": "hole", "zero_phonon_line_eV": 1.37, "relaxation_energy_eV": 0.11, "mean_phonon_energy_meV": 40, "huang_rhys_factor": null, "classical_barrier_to_nonradiative_capture_eV": 3.62, "emission_peak_if_radiative_eV": 1.26, "emission_width_at_300_K_eV": 0.19}}, "ground_state": {"method": "r²SCAN", "program": "our DFT code", "energy_above_hull_meV_per_atom": 27, "magnetic_order": "none"}, "notes_on_the_results": {"notes": ["Charges from +4 to 0 were calculated, in a supercell of 54 atoms whose images lie 9.5 Å apart. There, at one mean-value k-point, away from Γ, VASP relaxed 23 defect structures with PBEsol, and then, with r²SCAN, the best at each charge that the defect held. A relaxation stops, often at its first step in the second functional, once it is predicted to gain under 4 meV more in the first or 8 meV in the second, and that gain is counted. One that runs out of steps may have up to 50 meV left. The size correction (after Kumagai and Oba) uses a static permittivity of 9.2.", "VASP then relaxed the perfect cell and three of the defect's structures in HSE06, on the same lattice. The perfect cell's atoms hardly moved. The valence-band top is the perfect cell's highest level, moved by r²SCAN's step from its k-point to the true top, and the gap of 2.0 eV is HSE06's by our DFT code.", "With r²SCAN, VASP also relaxed the states that are stable or nearly so in a larger supercell, of 120 atoms whose images lie 12.7 Å apart, and corrected them likewise. That changed their energies by +0.01 eV at +1 and −0.04 eV at 0. HSE06 wasn't run in that cell, and its energies at those charges are given the same changes.", "As the Fermi level rises through the gap, the defect's charge goes from +1 to 0. (+1/0) lies 1.37 eV above the valence-band top and 0.66 eV below the conduction-band bottom. No negative state was found to be stable in the gap.", "Counting from the valence-band top, the study from r²SCAN's energies, in the same gap, has (+1/0) at 1.44 eV.", "At a charge of +1, with five unpaired electrons and 89% of the atoms' spin on one Mn, it has 2 O at 1.90 Å, where Cu had 2 O at 1.84 Å. At a charge of 0, with four unpaired electrons and 93% of the atoms' spin on one Mn, it has 2 O at 1.89 Å, where Cu had 2 O at 1.84 Å.", "The defect's own relaxation in HSE06 gained 0.07 eV at +2, 0.01 eV at +1 and 0.02 eV at 0.", "At a charge of 0 the defect can capture a hole from the valence-band top, which frees 1.37 eV. The atoms then move, by 2.3 amu^½ Å in mass-weighted distance, and give 0.11 eV to phonons, so the emission peaks at 1.26 eV. By the forces that set off that motion, the phonons' mean energy is 40 meV, and so the Huang–Rhys factor is 2.8. That makes the band 0.16 eV wide at half its height in the cold, and 0.19 eV at 300 K. The two states' parabolas cross 3.6 eV up, which is the classical barrier to capture without light. Any error in HSE06's gap passes into these energies. Stiff modes rule the phonons' mean energy, and far softer ones the atoms' motion, so that Huang–Rhys factor can't be trusted. This isn't the light of a transition within Mn's own d or f shells, which wasn't calculated. In our one test, HSE06 put the emission of C in GaN 0.6 eV too low.", "Where Mn has a partly filled d or f shell, its levels are less sure, since its starting structures and spins are r²SCAN's, and a hybrid too can misplace such a shell. No run was made at a negative charge, since the search stops where PBEsol shows no level of the defect's own for more electrons, so such a state isn't ruled out."]}, "run_times": {"this_property": ["Our DFT code, r²SCAN single point (6 atoms, 108 k-points): 4 s on 4 vCPUs (AMD EPYC).", "Our DFT code, HSE06 single point (6 atoms, 256 k-points): 11 s on 16 vCPUs (AMD EPYC).", "Our DFT code, r²SCAN single point with band energies (6 atoms, 256 k-points, bands at 4 k-points): 6 s on 4 vCPUs (AMD EPYC).", "Our DFT code, r²SCAN DFPT Γ-point phonons, permittivity and Born charges with their ground state (6 atoms, 500 k-points, 500-point k-mesh for the density and further k-points of its own for the field's response): 13 s on 16 vCPUs (AMD EPYC).", "pydefect, finite-size charge corrections, 25 runs: 1 to 3 s each on 4 vCPUs, summing to 53 s.", "Its runs, timed or not, include those on the perfect crystal, and the semilocal search for the defect's structures."]}}